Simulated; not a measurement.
{"subject": "2H-MoS₂ with Ge on 2.08% of the S sites (7.7×10²⁰ cm⁻³)", "series": ["Dopants on 2.08% of the S sites of 2H-MoS₂ (7.7×10²⁰ cm⁻³)", "Ge on S in 2H-MoS₂"], "host": {"name": "2H-MoS₂", "space_group": "P6_3/mmc", "conventional_vectors_ang": {"a": [3.173, 0.0, 0.0], "b": [-1.587, 2.748, 0.0], "c": [0.0, 0.0, 12.436]}, "about": "Its lattice was relaxed beforehand in our DFT code, with r²SCAN+rVV10. It's the bulk layered crystal, and not a monolayer. Where the cell has several layers, only one holds a dopant.", "conduction_edge_at": "0.53 of the way from Γ to K", "valence_edge_at": "Γ"}, "cell": {"about": "One neutral dopant in a periodic cell with the undoped lattice, so the dopants form an ordered array, all of them substitutional, with no pairs, clusters or compensating defects. It doesn't show whether so much can be dissolved, or how much of it would be active in a real sample. In particular, one neutral dopant can't form a negative DX centre by taking another's electron.", "formula": "Mo24S47Ge", "nearest_dopants_apart_ang": 11.0, "vectors_ang": [[0.0, 10.992, 0.0], [-9.52, 5.496, 0.0], [0.0, 0.0, 12.436]]}, "structure": {"method": "r²SCAN+rVV10 in VASP 6.6.1 (our patched build), on a k-mesh of 3×3×3, through Γ, with our own optimiser. PBEsol first relaxed 6 starts with no symmetry in a cell of 72 atoms: the dopant on its site, with its neighbours moved out or in, with a bond broken in either of two ways, and shaken. r²SCAN+rVV10 then relaxed the lowest few there, each with the symmetry that it nearly had, and the best once more with no symmetry and a bond stretched. A form with less symmetry is taken only if it's lower by about 0.03 eV. In r²SCAN+rVV10, a dopant whose valence differs from the replaced atom's began with a moment, and unless one is given lost it, or was lower without it. A hybrid's own relaxation, which wasn't run, might trap a carrier that this leaves free.", "site": "S site, beside 3 Mo", "point_group": "3m", "keeps_the_site's_symmetry": true, "dopant's_move_ang": 0.12, "bonds_ang": ["Mo 2.496", "Mo 2.496", "Mo 2.496"], "the_replaced_atom's_bonds_ang": ["Mo 2.405", "Mo 2.405", "Mo 2.405"], "atoms_near_the_dopant_ang": ["Ge 0.000 0.000 0.000", "Mo 0.000 1.895 1.624", "Mo -1.641 -0.948 1.624", "Mo 1.641 -0.947 1.624", "S 0.000 0.000 3.112", "S -1.607 2.771 0.083", "S 3.203 0.007 0.083", "S 1.607 2.771 0.083", "S -1.596 -2.777 0.083", "S -3.203 0.007 0.083", "S 1.596 -2.777 0.083", "S 0.000 1.814 -2.955", "S -1.571 -0.907 -2.955", "S 1.571 -0.907 -2.955", "Mo 3.186 1.840 1.639", "Mo 0.000 -3.679 1.639", "Mo -3.186 1.840 1.639"]}, "lattice_strain": {"method": "r²SCAN+rVV10 in VASP 6.6.1 (our patched build): the doped cell's stress, less the undoped cell's and corrected for the plane waves' cutoff and the forces left on its atoms, over the host's stiffness. This is the strain that would free the cell, to first order, averaged over the dopant's orientations. It includes the free carriers' own effect. The bands below are at the undoped lattice, and the gap's further change is the undoped host's under this strain, in r²SCAN+rVV10.", "known_error": "Against measured lattices, for 17 dopants in Si, Ge, diamond, GaAs, GaSb and two oxides, the median error in the strain over the dopants' density was 0.25 Å³, or 9%, with every sign right, which passed our check. In those oxides, Nb's in SrTiO₃ was 1% too large, and Sn's in In₂O₃ 37% too small. It has no layered host.", "mean_linear_strain_percent": -0.185, "by_axis_percent": {"across c": 0.312, "along c": -1.181}, "linear_strain_over_the_dopants'_density_ang3": -2.41, "gap's_further_change_eV": -0.069}, "bands": {"method": "Each method is a self-consistent run in VASP 6.6.1 (our patched build) on the structure above, with a Gaussian smearing of 0.08 eV and no spin–orbit coupling. Our own script unfolds its orbitals by projecting them on the host's Bloch states. A doped cell's band edge is where most of the weight of the host's edge state has gone, so the dopant's own states may lie in the gap beyond it. Where the dopant splits degenerate states, an edge or valley is the mean of those that fold onto one k-point of the cell. Changes are from the same cell with no dopant, and an edge's own shift is against the mean potential at the cores of the host's atoms beyond the dopant's neighbours. A share on an atom is that of the weight within all the atoms' spheres. Carriers count as free where over half of their orbital (or 35%, if that gives a whole number of them) lies on the host's few states nearest the edge, or nearly all on its nearest dozen, and the edge itself holds some. Two filled orbitals that share one such state evenly count as one. The plane waves reach 430 eV, with the PAW files Ge_d_GW, Mo_sv and S_GW. Levels are from the doped cell's valence edge, and their ranges are over the k-points that were run. The dopant's own are the states with over a quarter of their weight on it, within the energies that were looked at. For these levels, an edge that isn't well defined is taken as the undoped cell's, aligned by the potential at the cores, or, in a cell with no free carriers or partly filled band, as its lowest empty level, if that is higher.", "known_error": "Which of a dopant's carriers are bound, and its own levels, weren't checked against measurements, and one dopant in a cell can't be a mixture of charge states. Mo on 6.25% of In₂O₃'s In sites has no free electrons here in HSE06, though measured Mo-doped films have 2 to 5×10²⁰ cm⁻³. In our tests on F in ZnO and Al in Si, a cutoff of 620 eV with finer grids moved the meta-GGAs' change of gap, Fermi level and mass by at most 1%. For Al in 54 atoms of Si, a finer k-mesh moved HSE06's by 3%, 1% and under 1%. The array's shape matters. For 147 dopants in two shapes of cell, scaled to one concentration, r²SCAN's change of gap differed by a median of 0.012 eV (28% of it), and for one in ten by over 0.04 eV, or more than its own size.", "HSE06, a screened hybrid": {"k_mesh": "2×2×2, shifted off Γ", "spin": "It was run without spin.", "outcome": "It gives no free carriers.", "undoped_gap_eV": 1.489, "conduction_edge": {"shift_eV": 0.008, "weight_kept_percent": 95, "on_the_dopant_percent": 0.2}, "valence_edge": {"note": "It isn't well defined, since the dopant spreads its weight over levels that lie well apart.", "split_between": [{"shift_eV": -0.187, "weight_percent": 58}, {"shift_eV": 0.56, "weight_percent": 39}]}, "gap_between_the_cell's_filled_and_empty_bands_at_the_k_points_run_eV": 0.543, "next_valleys": [{"band": "conduction", "at": "K", "from_the_edge_when_undoped_eV": 0.001, "change_eV": 0.043}], "valence_band_at_the_level_that_one_hole_for_each_dopant_would_reach": {"slope_over_the_undoped_band's": 0.69, "at_each_pair_of_k_points": [0.7, 0.69], "with_only_the_seven_nearest_put_down_to_the_array": 0.6, "with_the_array's_own_slowing": 0.51, "weight_kept_percent": 57, "on_the_dopant_percent": 5.8, "mostly_in_its_shell": "p", "on_the_replaced_atom_when_undoped_percent": 0.7}, "impurity_bands_in_the_gap": [{"mean_eV": 0.4, "range_eV": [0.36, 0.56], "filled_percent": 0, "on_the_dopant_percent": 28, "on_its_neighbours_percent": 23, "can_hold_electrons": 2}], "energies_looked_at_eV": [-1.5, 2.5]}, "r²SCAN, a meta-GGA": {"k_mesh": "5×5×5, through Γ", "spin": "It was run without spin.", "outcome": "It gives no free carriers.", "undoped_gap_eV": 1.03, "conduction_edge": {"shift_eV": 0.01, "weight_kept_percent": 95, "on_the_dopant_percent": 0.2}, "valence_edge": {"note": "It isn't well defined, since the dopant spreads its weight over levels that lie well apart.", "split_between": [{"shift_eV": -0.231, "weight_percent": 40}, {"shift_eV": 0.289, "weight_percent": 57}]}, "gap_between_the_cell's_filled_and_empty_bands_at_the_k_points_run_eV": 0.246, "next_valleys": [{"band": "conduction", "at": "K", "from_the_edge_when_undoped_eV": 0.065, "change_eV": 0.036}], "impurity_bands_in_the_gap": [{"mean_eV": 0.1, "range_eV": [0.01, 0.29], "filled_percent": 0, "on_the_dopant_percent": 24, "on_its_neighbours_percent": 22, "can_hold_electrons": 2}], "energies_looked_at_eV": [-1.5, 1.9]}, "TASK, a meta-GGA made for band gaps": {"k_mesh": "5×5×5, through Γ", "spin": "It was run without spin.", "outcome": "It gives no free carriers.", "undoped_gap_eV": 1.226, "conduction_edge": {"shift_eV": -0.002, "weight_kept_percent": 93, "on_the_dopant_percent": 0.2}, "valence_edge": {"note": "It isn't well defined, since the dopant spreads its weight over levels that lie well apart.", "split_between": [{"shift_eV": -0.227, "weight_percent": 43}, {"shift_eV": 0.33, "weight_percent": 54}]}, "gap_between_the_cell's_filled_and_empty_bands_at_the_k_points_run_eV": 0.284, "next_valleys": [{"band": "conduction", "at": "K", "from_the_edge_when_undoped_eV": -0.071, "change_eV": 0.051}], "impurity_bands_in_the_gap": [{"mean_eV": 0.14, "range_eV": [0.06, 0.33], "filled_percent": 0, "on_the_dopant_percent": 25, "on_its_neighbours_percent": 23, "can_hold_electrons": 2}], "energies_looked_at_eV": [-1.5, 2.1], "notes": ["In this method the undoped conduction band has another state 0.07 eV further into the gap than the edge that is followed, and so a narrower gap than is given."]}, "LAK, a meta-GGA made for gaps and bonding": {"k_mesh": "5×5×5, through Γ", "spin": "It was run without spin.", "outcome": "It gives no free carriers.", "undoped_gap_eV": 1.08, "conduction_edge": {"shift_eV": 0.01, "weight_kept_percent": 94, "on_the_dopant_percent": 0.2}, "valence_edge": {"note": "It isn't well defined, since the dopant spreads its weight over levels that lie well apart.", "split_between": [{"shift_eV": -0.23, "weight_percent": 41}, {"shift_eV": 0.308, "weight_percent": 55}]}, "gap_between_the_cell's_filled_and_empty_bands_at_the_k_points_run_eV": 0.269, "next_valleys": [{"band": "conduction", "at": "K", "from_the_edge_when_undoped_eV": 0.04, "change_eV": 0.041}], "impurity_bands_in_the_gap": [{"mean_eV": 0.12, "range_eV": [0.04, 0.31], "filled_percent": 0, "on_the_dopant_percent": 24, "on_its_neighbours_percent": 23, "can_hold_electrons": 2}], "energies_looked_at_eV": [-1.4, 2.0]}, "agreement": "The methods agree on the number of free carriers."}, "run_times": ["PBEsol relaxation of a doped cell in VASP, 6 runs (72 atoms): 713 to 1,695 s each on 8 vCPUs (AMD EPYC, Intel Xeon).", "r²SCAN+rVV10 relaxation of a doped cell in VASP, 2 runs (72 atoms): 1,805 to 3,109 s each on 32 vCPUs (AMD EPYC).", "r²SCAN bands of the doped cell in VASP (72 atoms): 2,447 s on 32 vCPUs (AMD EPYC).", "r²SCAN+rVV10 stress of the doped cell in VASP (72 atoms): 3,310 s on 32 vCPUs (Intel Xeon).", "r²SCAN+rVV10 stress of the undoped cell in VASP (72 atoms): 3,371 s on 32 vCPUs (AMD EPYC).", "r²SCAN bands of the undoped cell in VASP (72 atoms): 1,524 s on 32 vCPUs (AMD EPYC).", "TASK bands of the doped cell in VASP (72 atoms): 1,876 s on 32 vCPUs (Intel Xeon).", "TASK bands of the undoped cell in VASP (72 atoms): 1,103 s on 32 vCPUs (AMD EPYC).", "LAK bands of the doped cell in VASP (72 atoms): 1,747 s on 32 vCPUs (AMD EPYC).", "LAK bands of the undoped cell in VASP (72 atoms): 1,146 s on 32 vCPUs (AMD EPYC).", "HSE06 bands of the doped cell in VASP (72 atoms): 9,675 s on 32 vCPUs (AMD EPYC).", "HSE06 bands of the undoped cell in VASP (72 atoms): 8,956 s on 32 vCPUs (Intel Xeon)."]}